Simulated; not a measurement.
{"formula": "C13H19ClGeN2", "space_group": "P-1", "property": "spin–orbit splittings at the band edges", "method": {"name": "r²SCAN with spin–orbit coupling", "program": "dft", "known_error": "In our tests on 11 semiconductors with no atom heavier than tellurium, r²SCAN's split-off energies were typically 5% under the measured ones (in Carrier and Wei, arXiv:cond-mat/0403409), while its gaps are usually too narrow, and its spin splittings have had only one test against measurement (Sakano et al., arXiv:1205.3005)."}, "notes": ["The bands, and so the gap, were made self-consistent with spin–orbit coupling, with no atom moved.", "The crystal has an inversion, which with time reversal keeps every level twofold, so no band's spins are split.", "Coordinates of k are in the reciprocal axes of the conventional cell.", "The remaining notes are on the crystal's structure and ground state.", "In a crystal of molecules, the gap in r²SCAN+rVV10 was typically 35 to 45% narrower than by G₀W₀ in our tests."], "structure": {"cell": {"a": 7.596, "b": 9.608, "c": 10.705, "alpha": 116.5, "beta": 96.24, "gamma": 104.15}, "sites": [["N", "2i", 0.0502, 0.1047, 0.2554], ["N", "2i", 0.2551, 0.1274, 0.8717], ["H", "2i", 0.0819, 0.4024, 0.2765], ["H", "2i", 0.1201, 0.6842, 0.4715], ["H", "2i", 0.1202, 0.6815, 0.1246], ["H", "2i", 0.1818, 0.4494, 0.6852], ["H", "2i", 0.1695, 0.6415, 0.9566], ["H", "2i", 0.1922, 0.3025, 0.1428], ["H", "2i", 0.2377, 0.3163, 0.4355], ["H", "2i", 0.2319, 0.5354, 0.0433], ["H", "2i", 0.305, 0.1099, 0.4369], ["H", "2i", 0.3322, 0.9353, 0.5242], ["H", "2i", 0.3414, 0.2118, 0.2978], ["H", "2i", 0.3415, 0.3648, 0.8157], ["H", "2i", 0.3766, 0.6024, 0.2925], ["H", "2i", 0.3966, 0.5842, 0.4499], ["H", "2i", 0.3997, 0.9095, 0.1631], ["H", "2i", 0.445, 0.3689, 0.9944], ["H", "2i", 0.4667, 0.8002, 0.2429], ["H", "2i", 0.484, 0.2265, 0.045], ["H", "2i", 0.5074, 0.4822, 0.3161], ["Ge", "2i", 0.1578, 0.9365, 0.8945], ["C", "2i", 0.0363, 0.9886, 0.294], ["C", "2i", 0.0748, 0.7442, 0.4154], ["C", "2i", 0.1041, 0.3323, 0.6755], ["C", "2i", 0.1439, 0.1458, 0.7781], ["C", "2i", 0.1838, 1, 0.394], ["C", "2i", 0.2005, 0.8941, 0.4461], ["C", "2i", 0.2001, 0.2821, 0.7564], ["C", "2i", 0.2068, 0.366, 0.2595], ["C", "2i", 0.2174, 0.2494, 0.318], ["C", "2i", 0.2232, 0.6548, 0.0618], ["C", "2i", 0.3822, 0.5176, 0.3335], ["C", "2i", 0.4128, 0.7898, 0.1388], ["C", "2i", 0.4438, 0.2412, 0.9514], ["Cl", "2i", 0.3081, 0.7678, 0.7328]], "relaxed_in": "r²SCAN+rVV10", "starting_structure": "a measured one from the Crystallography Open Database"}, "values": {"r²SCAN_gap_without_the_coupling_eV": 2.29, "r²SCAN_gap_with_the_coupling_eV": 2.29, "valence_top_at": "zone-boundary point k = (0.5, −0.5, 0.5)", "conduction_bottom_at": "zone-boundary point k = (0.5, 0, 0)", "valence_spin_splitting_meV": 0, "valence_spin_splitting_coefficient_α_eV_Å": 0, "conduction_spin_splitting_meV": 0, "conduction_spin_splitting_coefficient_α_eV_Å": 0}, "ground_state": {"method": "r²SCAN+rVV10", "program": "dft", "energy_above_hull_meV_per_atom": 141, "magnetic_order": "none"}, "notes_on_the_results": {"notes": ["Without the coupling, neither edge is a threefold level that lies clear of the other bands, so no split-off energy is given."]}, "run_times": {"this_property": ["r²SCAN single point, 2 runs (72 atoms): 10 s (3×3×3 k-mesh) and 53 s (72 k-points) on 16 vCPUs.", "r²SCAN single point with band energies, 3 runs (72 atoms, 3×3×3 k-mesh): from 22 s (bands at 30 k-points) to 44 s (bands at 78 k-points) on 16 vCPUs (Intel Xeon), summing to 95 s.", "r²SCAN+SOC single point with band energies (72 atoms, 3×3×3 k-mesh, with a search for the band edges over many further k-points): 40 s on 16 vCPUs (Intel Xeon).", "Together these used 53 vCPU-minutes."]}}